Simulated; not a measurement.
{"formula": "LaBi3Mn4O12", "space_group": "Pm", "property": "electric field gradients and quadrupole couplings", "method": {"name": "r²SCAN+U (U = 1.7 eV on Mn)", "program": "dft", "known_error": "In our tests on 74 crystals, none a known magnet or with a U, 83 quadrupole couplings lay typically 10% from the measured ones, but small ones can be far off, and in four salts with nearly degenerate d orbitals Fe's Mössbauer splittings were mostly 1.6 to 3 times too large."}, "notes": ["The gradients are for atoms at rest. Vzz is the tensor's principal value of largest size. A coupling is the size of eQVzz/h, for the isotope's tabulated quadrupole moment Q (Stone, IAEA, INDC(NDS)-0833, 2021, and for Bi arXiv:2503.19488). A site's number counts its element's sites in the structure's order. The gradients are calculated with harder PAW data than usual, which can change the gradients at elements other than Bi by about a tenth.", "Spin–orbit coupling is left out, which can move the gradients at and beside Bi. In our tests it moved some heavy elements' by next to nothing, and Bi's in Bi₂Se₃ by over half.", "The gradients are those of the magnetic state, whose order, uneven filling of the orbitals or slight distortion can give a site a gradient or an asymmetry that the structure's symmetry forbids. Where it makes a site's atoms differ, the largest is given. An NQR line leaves out the hyperfine field of that order, which would split it.", "The remaining notes are on the crystal's structure and ground state.", "In our tests on oxides, the gap in r²SCAN with a U missed measured ones by 0.5 eV on average, and was about as often too wide as too narrow.", "r²SCAN+U can choose the wrong magnetic order, or give one to a crystal that really has none."], "caution": "Some of these results are doubtful; see the notes after them.", "values": {"sites": {"La": {"Vzz_1e21_V_per_m2": 11.0, "asymmetry": 0.48, "isotope": "139La", "quadrupole_coupling_size_MHz": 55.0, "highest_NQR_line_MHz": 11.5}, "Bi1": {"Vzz_1e21_V_per_m2": -13.9, "asymmetry": 0.14, "Vzz_axis": "at 45° to its shortest bond (to O)", "isotope": "209Bi", "quadrupole_coupling_size_MHz": 142, "highest_NQR_line_MHz": 23.6}, "Bi2": {"Vzz_1e21_V_per_m2": -13.1, "asymmetry": 0.03, "Vzz_axis": "at 50° to its shortest bond (to O)", "isotope": "209Bi", "quadrupole_coupling_size_MHz": 134, "highest_NQR_line_MHz": 22.4}, "Bi3": {"Vzz_1e21_V_per_m2": -11.0, "asymmetry": 0.55, "Vzz_axis": "at 47° to its shortest bond (to O)", "isotope": "209Bi", "quadrupole_coupling_size_MHz": 113, "highest_NQR_line_MHz": 18.3}, "Mn1": {"Vzz_1e21_V_per_m2": -0.74, "asymmetry": 0.4, "isotope": "55Mn", "quadrupole_coupling_size_MHz": 5.89, "highest_NQR_line_MHz": 1.71}, "Mn2": {"Vzz_1e21_V_per_m2": -1.29, "asymmetry": 0.47, "isotope": "55Mn", "quadrupole_coupling_size_MHz": 10.3, "highest_NQR_line_MHz": 2.98}, "O1": {"Vzz_1e21_V_per_m2": 5.61, "asymmetry": 0.58, "isotope": "17O", "quadrupole_coupling_size_MHz": 3.48, "highest_NQR_line_MHz": 0.986}, "O2": {"Vzz_1e21_V_per_m2": -5.1, "asymmetry": 0.63, "isotope": "17O", "quadrupole_coupling_size_MHz": 3.16, "highest_NQR_line_MHz": 0.887}, "O3": {"Vzz_1e21_V_per_m2": 3.54, "asymmetry": 0.96, "isotope": "17O", "quadrupole_coupling_size_MHz": 2.19, "highest_NQR_line_MHz": 0.583}, "O4": {"Vzz_1e21_V_per_m2": 3.24, "asymmetry": 0.78, "isotope": "17O", "quadrupole_coupling_size_MHz": 2.01, "highest_NQR_line_MHz": 0.55}, "O5": {"Vzz_1e21_V_per_m2": -5.44, "asymmetry": 0.86, "isotope": "17O", "quadrupole_coupling_size_MHz": 3.37, "highest_NQR_line_MHz": 0.912}, "O6": {"Vzz_1e21_V_per_m2": 4.15, "asymmetry": 0.34, "isotope": "17O", "quadrupole_coupling_size_MHz": 2.57, "highest_NQR_line_MHz": 0.755}, "O7": {"Vzz_1e21_V_per_m2": 3.6, "asymmetry": 0.37, "isotope": "17O", "quadrupole_coupling_size_MHz": 2.23, "highest_NQR_line_MHz": 0.652}, "O8": {"Vzz_1e21_V_per_m2": 4.17, "asymmetry": 0.64, "isotope": "17O", "quadrupole_coupling_size_MHz": 2.58, "highest_NQR_line_MHz": 0.725}}}, "structure": {"cell": {"a": 5.452, "b": 7.635, "c": 5.878, "beta": 90.28}, "sites": [["La", "1a", -0.0011, 0, -0.0049], ["Bi", "1a", 0.4787, 0, 0.4999], ["Bi", "1b", 0.4939, 0.5, 0.3665], ["Bi", "1b", 0.9777, 0.5, 0.8662], ["Mn", "2c", 0.4858, 0.252, 0.9324], ["Mn", "2c", 0.9862, 0.2506, 0.4349], ["O", "1a", 0.5635, 0, 0.9087], ["O", "1a", 0.8899, 0, 0.4121], ["O", "1b", 0.0803, 0.5, 0.46], ["O", "1b", 0.3894, 0.5, 0.9672], ["O", "2c", 0.1975, 0.2133, 0.751], ["O", "2c", 0.2724, 0.2048, 0.2533], ["O", "2c", 0.6976, 0.2928, 0.6153], ["O", "2c", 0.7745, 0.2936, 0.1138]], "relaxed_in": "r²SCAN+U (U = 1.7 eV on Mn)", "starting_structure": "a calculated one from the Alexandria database"}, "ground_state": {"method": "r²SCAN+U", "program": "dft", "energy_above_hull_meV_per_atom": 27, "magnetic_order": "ferromagnetic"}, "notes_on_the_results": {"notes": ["By Löwdin's projections, Bi1's p orbital along the axis of Vzz holds 0.55 electrons, and the two across it 0.52 each on average; Bi2's p orbital along the axis of Vzz holds 0.55 electrons, and the two across it 0.53 each on average; Bi3's p orbital along the axis of Vzz holds 0.55 electrons, and the two across it 0.52 each on average. These counts move charge from anions to cations, so they compare only between sites with like neighbours, and to about 0.03 electron. In our tests an imbalance of under 0.2 electron followed the gradient poorly.", "Where the asymmetry is near 1, Vzz's sign and axis say little.", "The remaining notes are on the crystal's structure and ground state.", "The gap depends on the magnetic order: on the k-points of the final runs in r²SCAN+U, an order with opposed spins at +11.2 meV per Mn has a gap about 1.0 eV wider than the given order's.", "The electrons with a U may settle in several states, and this is the lowest that a search found in this cell."]}, "run_times": {"this_property": ["r²SCAN+U single point with electric field gradients (20 atoms, 160 k-points, spin-polarised, 800 eV cutoff): 70 s on 16 vCPUs (AMD EPYC).", "r²SCAN+U single point (20 atoms, 160 k-points, spin-polarised): 70 s on 16 vCPUs (AMD EPYC).", "Together these used 37 vCPU-minutes."]}}